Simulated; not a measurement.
{"step": "cyclo[CH2CH2CH2CH2CH2]* → cyclo[CH2CH2CH2CH2CH]* + H*", "face": "Pt(111)", "about": "Part of a network of reactions for the thermal atomic layer deposition of Pt on itself. The slab was cut from the crystal at rev-vdW-DF2's lattice (a = 3.954 Å), and is 6.8 Å thick, with its lowest 50% of atoms held. In rev-vdW-DF2's tests of this slab with Cl, CO and an adatom, a finer k-mesh than the energies' moved an energy of adsorption by up to 0.02 eV (1.5%), a wider cell (where the site was the same) by 0.03 eV (1.7%), and more held layers by 0.04 eV (2.7%), where the percentages are of those energies' mean size.", "method": "Plane-wave PAW DFT in our DFT code. rev-vdW-DF2 made the structures and vibrations, from starts that learned potentials proposed, and r²SCAN+rVV10, optB88-vdW and RPBE are single points on those structures. optB88-vdW is close kin to rev-vdW-DF2, so their agreement shows little, and RPBE has no dispersion, so it binds large fragments too weakly. A star marks what is adsorbed. Each fragment is alone in its cell on a clean face, where a film that grows is crowded and rough. Energies are electronic, with no zero-point energy unless they say so. The slab is Pt76, with its lowest 38 atoms held, in a cell of 1.29 nm² by 25 Å, with a dipole correction. Its k-mesh is 2×2 shifted for structures and 3×3 shifted for energies, which are extrapolated from a Gaussian smearing of 0.2 eV. Each energy had a search for lower electronic states. rev-vdW-DF2's also tested for a magnet, and the other methods have spin only where it found one. Wavenumbers are with the slab held still, so by the reduced mass the stretch of a bond to one of its atoms is too low, by up to about half where that atom is much the lighter. Reactants and products are each at their lowest found, and apart, from runs that aren't among those timed here. Free molecules and solids were relaxed in rev-vdW-DF2 too, in cells and meshes of their own, and each method has one cutoff for them and the slab. Atoms count as bonded within 1.22 times the sum of their covalent radii plus 0.1 Å, and hollows of different stacking aren't told apart.", "search": "The learned potential PET-MAD began 18 scans and 40 guesses with the bonds half made, and refined the lowest, which it also tried at 24 other places. Another learned potential climbed from 32 copies of the lowest tops. DFT tried 3 of the lowest paths, and a lower one may exist. Moves between sites and conformers are taken to be faster than the step. One calculator jumped between all these structures, which is the likely cause of any warning on its trajectory's energy.", "known_errors": ["Against 15 barriers of small molecules on Ru, Rh, Ir and NiAl, derived from measurements (three are those of functionals that match molecular beams, one of them RPBE), the mean absolute error was 0.41 eV (46% of the mean size) in rev-vdW-DF2, 0.50 (55%) in r²SCAN+rVV10, 0.35 (39%) in optB88-vdW and 0.16 (18%) in RPBE. On average rev-vdW-DF2 put the 7 from the gas 0.56 eV (77%) too low, the 5 splittings on the surface 0.29 eV (31%) too low and the 3 recombinations 0.28 eV (22%) too high. In rev-vdW-DF2, 29 differences between them of over 0.2 eV (0.87 on average) were 58% off, and 86% had the right sign. So rev-vdW-DF2 missed our pass mark (0.2 eV and 25%, with differences under 50% off and 85% right in sign). RPBE met it. Trends between faces are barely tested. No measured case had a halogen, a precursor or a large ligand, or was on Mo or a silicide.", "A random 162 steps were searched again on PET-MAD alone, about three times as hard and from another seed. In rev-vdW-DF2 its top was over 0.1 eV lower (about 14% of a typical barrier) in 24, and that much higher in 11. Only 10 of the lower ones were converged saddles that lead to the products, and those were at most 0.5 eV lower.", "As a test of the program alone, VASP made r²SCAN+rVV10 single points on the same structures for 1099 steps of smaller fragments without spin. Its barriers differed from our DFT code's by a mean 0.004 eV (0.6% of their mean size), and by at most 0.03."], "outcome": "The top is a saddle that was converged on DFT's forces, with a negative curvature along its mode. DFT relaxations from its two sides gave the structures before and after it. Those could stop at 0.05 eV/Å, so either may be a shelf and no true minimum.", "top_above_the_reactants_eV": {"rev-vdW-DF2": 0.64, "r²SCAN+rVV10": 0.56, "optB88-vdW": 0.74, "RPBE": 0.86, "range": "0.30 eV, 43% of their mean size (0.18 eV without RPBE)"}, "top_above_the_free_molecule_eV": {"rev-vdW-DF2": 0.0, "r²SCAN+rVV10": -0.25, "optB88-vdW": 0.01, "RPBE": 1.18, "range": "1.43 eV, 397% of their mean size (0.26 eV without RPBE)", "signs": "differ, but only by RPBE's"}, "reaction_energy_eV": {"rev-vdW-DF2": -0.17, "r²SCAN+rVV10": -0.35, "optB88-vdW": -0.07, "RPBE": 0.21, "range": "0.56 eV, 280% of their mean size (0.28 eV without RPBE)", "signs": "differ, but only by RPBE's"}, "rates": {"about": "By transition-state theory, at kT/h over the highest in free energy of the top and the two sides, with no tunnelling, diffusion or count of equivalent paths. Where two fragments meet, a constant is per site, and is to be multiplied by both coverages. The adsorbate's atoms vibrate harmonically on a rigid slab, with imaginary modes and those under 50 cm⁻¹ raised to that, which understates the entropy of what is loosely bound.", "°C": [200, 300, 400], "forward": {"rev-vdW-DF2_zero_point_change_to_the_top_eV": -0.09, "rev-vdW-DF2_prefactor_over_the_top_at_300_°C_per_s": "4.5e+12", "log10_rate_constant_per_s": {"rev-vdW-DF2": [6.7, 7.8, 8.6], "r²SCAN+rVV10": [7.6, 8.6, 9.2], "optB88-vdW": [5.7, 7.0, 7.9], "RPBE": [4.4, 5.9, 7.0], "range": [3.2, 2.7, 2.2], "range_without_RPBE": [1.9, 1.6, 1.3]}}, "backward": {"rev-vdW-DF2_zero_point_change_to_the_top_eV": 0.04, "rev-vdW-DF2_prefactor_over_the_top_at_300_°C_per_s": "3.6e+13", "log10_rate_constant_per_s": {"rev-vdW-DF2": [4.4, 6.1, 7.2], "r²SCAN+rVV10": [3.4, 5.2, 6.5], "optB88-vdW": [4.4, 6.1, 7.2], "RPBE": [6.1, 7.5, 8.4], "range": [2.7, 2.3, 1.9], "range_without_RPBE": [1.0, 0.9, 0.7]}}, "from_the_gas": {"about": "Of an ideal gas that is trapped at every collision, and then either leaves or takes this step, on 15 sites a nm².", "collisions_per_site_and_s_at_10_Pa": [9600.0, 8800.0, 8100.0], "log10_chance_per_collision": {"rev-vdW-DF2": [-2.5, -2.6, -2.6], "r²SCAN+rVV10": [-0.3, -0.6, -0.9], "optB88-vdW": [-2.7, -2.7, -2.7], "RPBE": [-15.1, -13.0, -11.5], "range": [14.8, 12.4, 10.6], "range_without_RPBE": [2.4, 2.1, 1.8]}}}, "in_rev-vdW-DF2": {"apart": {"cyclo[CH2CH2CH2CH2CH2]*": "no bond to the slab", "cyclo[CH2CH2CH2CH2CH]*": "C to 1 Pt", "H*": "H to 3 Pt"}, "along_the_path": {"before": {"eV_against_the_top_on_the_structures_mesh": -0.66, "parting_C7–H8_Å": 1.13, "bonded": "no bond to the slab"}, "top": {"eV_against_the_top_on_the_structures_mesh": 0.0, "parting_C7–H8_Å": 1.56, "bonded": "C to 1 Pt; H to 1 Pt"}, "after": {"eV_against_the_top_on_the_structures_mesh": -0.65, "parting_C7–H8_Å": 2.65, "bonded": "C to 1 Pt; H to 3 Pt"}}, "at_the_top": {"bonds_to_the_slab_Å": {"C7–Pt(s)": [2.33], "H8–Pt(s)": [1.64]}, "own_bonds_Å": {"C1–C4": 1.54, "C4–C7": 1.52, "C7–C10": 1.52, "C1–C13": 1.56, "C10–C13": 1.54}, "bader_charge_e": 0.21, "bader_charges_e": {"C1": 0.02, "C4": 0.03, "C7": -0.08, "C10": 0.03, "C13": 0.02}, "work_function_eV": {"clean": 5.95, "with_it": 5.14}, "d_band_centre_of_the_bonded_atoms_when_clean_eV": -2.18, "largest_move_of_a_slab_atom_Å": 0.16, "wavenumbers_cm-1": "886i 24 43 73 87 118 165 226 381 494 605 641 762 778 867 868 874 902 980 1006 1033 1042 1131 1136 1171 1173 1236 1254 1257 1294 1297 1396 1410 1428 1446 1885 2898 2902 2905 2928 2934 2964 2991 3007 3010", "structure_Å": "C1 0.00 0.00 3.57; H2 0.51 0.11 4.54; H3 0.78 -0.21 2.82; C4 -0.76 1.28 3.19; H5 -1.11 1.83 4.09; H6 -0.16 2.00 2.60; C7 -2.02 0.80 2.47; H8 -1.17 0.12 1.36; H9 -2.82 1.55 2.40; C10 -2.40 -0.48 3.19; H11 -2.96 -0.18 4.10; H12 -3.06 -1.14 2.61; C13 -1.06 -1.14 3.58; H14 -0.79 -1.92 2.84; H15 -1.13 -1.65 4.56; Pt(s) -2.05 0.77 0.15"}}, "notes": ["In RPBE the reactant lies above the free molecule at this structure, so that method's rates here mean little.", "No barrier was sought between the gas and its adsorbed state."], "run_times": ["a search for a fragment's poses with the learned potential PET-MAD (91 atoms): 778 s on 16 vCPUs (AMD EPYC).", "a search for a step's saddles with the learned potential PET-MAD (91 atoms): 650 s on 16 vCPUs (AMD EPYC).", "rev-vdW-DF2 search for a saddle and its ends in our DFT code, with the learned potential PET-MAD choosing the steps (91 atoms): 1,208 s on 16 vCPUs (AMD EPYC).", "rev-vdW-DF2 relaxation of a slab in our DFT code (76 atoms): 85 s on 16 vCPUs (Intel Xeon).", "rev-vdW-DF2 single point on a slab in our DFT code, with a search for lower electronic states, 3 runs (76 to 91 atoms): 26 to 545 s each on 16 vCPUs (AMD EPYC).", "r²SCAN+rVV10 single point on a slab in our DFT code, with a search for lower electronic states, 2 runs (76 to 91 atoms): 201 to 587 s each on 16 vCPUs (AMD EPYC, Intel Xeon).", "optB88-vdW single point on a slab in our DFT code, with a search for lower electronic states, 2 runs (76 to 91 atoms): 95 to 106 s each on 16 vCPUs (AMD EPYC).", "RPBE single point on a slab in our DFT code, with a search for lower electronic states, 2 runs (76 to 91 atoms): 65 to 88 s each on 16 vCPUs (AMD EPYC, Intel Xeon).", "searches for saddles and their ends with a learned potential, and not DFT (91 atoms): 22 s on one shared H100.", "rev-vdW-DF2 force constants of an adsorbate by finite differences in our DFT code, 3 runs (91 atoms): 754 to 1,494 s each on 16 vCPUs (AMD EPYC, Intel Xeon)."]}